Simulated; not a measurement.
{"material": "amorphous SiO₂/largely crystalline HfO₂ with an oxide layer of 75% In and 25% Ho", "family": "dipole layers between amorphous silica and largely crystalline hafnia", "design": {"dopant": "Ho", "codopant": "In", "share": 75}, "added_cations_1e14_per_cm2": {"Ho": 1.81, "In": 5.44}, "method": "Learned potentials made this structure. NEP89 quenched the two films, and PET-MAD relaxed them, and then, with every mass set to 25 u, melted the middle of the stack at 5000 K, held it at 3200 K for 4.5 ps, cooled it to 1400 K in 9 ps and then to 100 K, and relaxed it. r²SCAN in our DFT code at 500 eV (PAW, Γ point, dipole correction) then relaxed it for up to 12 steps, towards 0.12 eV/Å. Atoms tagged 0 stayed where the potentials put them, and those tagged 2 moved as one body. The undoped stacks' and crystalline oxides' values were calculated beforehand in our DFT code, with the same PAW files. A threshold shift is the vacuum step of a blank, which is the same stack with a layer of HfO₂, less this stack's. The learned potential is poor for open 4f shells, so it melted Y in place of Ho, and only the DFT relaxation tells the two apart. There Ho is trivalent, with its 4f electrons held in the core, so their levels are left out of the gap.", "check_against_measurements": "This method missed its check: for six elements, differences between mean shifts were 0.32 V off, where 0.25 was allowed and predicting no change gives 0.44. That supports a large change's direction, and not its size. The other quantities are unchecked. No measured shift was compared for Ho. No measured shift was compared for In.", "limits": "There is no silicon channel, gate metal or fixed charge, and the layer was put at the interface by hand. The potentials have no explicit long-range electrostatics. PET-MAD's energies favour large dipoles more than r²SCAN's do, so it probably exaggerates differences between layers. The slab's free faces can set its gap. The melt's height is fixed by an assumed volume for each oxide, which the added thickness mostly repeats.", "note": "This is one small glass. Its step scatters from glass to glass by 0.6 to 1.2 V, depending on the layer, so only the mean of many is a prediction. A state's shares are as our DFT code divides it among the atoms, and another division would give other shares.", "caution": "Some of these results are doubtful; see the notes after them.", "zero_of_the_shifts": "The blank only adds HfO₂ to HfO₂, which should shift nothing, yet its vacuum step lies 0.26 ± 0.05 V from that of the stack with no layer, for an unknown cause. So the zero of these shifts is unsure by about that much, and those from the blank were mostly more negative than the measured ones. This layer's mean shift is negative from the blank and positive from the stack with no layer, so the calculation doesn't show which way it moves a threshold.", "threshold_shift_of_all_cells_V": {"mean": -0.193, "standard_error": 0.067, "cells": 126, "mean_from_the_stack_with_no_layer": 0.059}, "r2SCAN": {"vacuum_step_hafnia_less_silica_eV": -0.021, "slab_gap_eV": 2.567, "highest_filled_state_shares": {"Si": 0.0, "O": 0.96, "Hf": 0.04, "Ho": 0.0, "In": 0.0}, "lowest_empty_state_shares": {"Si": 0.06, "O": 0.56, "Hf": 0.02, "Ho": 0.01, "In": 0.35}, "threshold_shift_V": -1.219, "largest_force_left_eV_per_angstrom": 0.054, "dopants": {"Ho": {"effective_coordination_number": 4.72, "oxygen_bond_angstrom": 2.216, "share_of_its_oxygens_on_Si": 0.2, "share_of_its_oxygens_on_Hf": 0.8}, "In": {"effective_coordination_number": 4.56, "oxygen_bond_angstrom": 2.111, "share_of_its_oxygens_on_Si": 0.6, "share_of_its_oxygens_on_Hf": 0.5}}, "Si_O_Si_bridges": 41, "oxygens_on_one_Si": 14, "O_O_bonds": 0}, "structure_from_the_learned_potentials": {"cell_angstrom": [10.5, 10.5, 29.0], "elements": "Si Si O O O O Si Si O Si Si Si O O Si O O O O O Si Si Si O Si Si O O Si Si O Si O O O O O Si Si O O O O O O O O O O O Si O Si O O O Si O O O Si O O O O O O O O Si Si O O O O O Hf Hf Hf O O O Hf O O O O O Hf O Hf O Hf O O O O Hf O O Hf O Hf Hf Hf O O Hf Hf O Hf O O O O O Hf O O O O O Hf Hf Hf O Hf O Hf O O O O O O Hf O O O O O Hf O Hf O Ho O In O In In O O Ho O O In O O O O In In O", "tags": "11101110100010000010101010011111000100001110011001001010010111100110010111211111121212222121212112221222111211222212111221212112221111222222112111111111111111111111", "positions_angstrom": [[2.572, 1.249, 14.194], [8.03, 1.097, 9.19], [1.832, 5.661, 9.559], [2.651, 1.291, 7.244], [1.107, 0.906, 14.754], [2.704, 7.557, 12.979], [6.927, 4.12, 15.663], [8.625, 1.405, 6.135], [5.81, 1.92, 12.899], [2.862, 2.906, 7.175], [1.826, 6.92, 8.528], [10.411, 3.842, 6.085], [1.744, 5.426, 14.102], [6.499, 3.457, 7.408], [7.624, 4.631, 7.452], [4.256, 3.054, 6.253], [7.015, 5.874, 6.628], [8.949, 10.359, 5.712], [5.2, 8.567, 13.023], [7.37, 8.236, 5.587], [9.434, 0.638, 11.916], [3.783, 0.12, 7.282], [2.448, 4.212, 9.945], [3.461, 9.398, 6.251], [3.976, 8.038, 12.096], [7.291, 8.768, 8.793], [8.755, 1.414, 7.778], [7.716, 3.68, 11.813], [7.3, 2.568, 12.975], [7.205, 3.938, 10.228], [8.247, 1.234, 12.845], [1.284, 6.843, 13.339], [2.096, 7.242, 5.382], [6.136, 8.044, 7.903], [7.091, 1.838, 5.649], [0.591, 7.58, 14.659], [9.135, 4.276, 6.998], [0.604, 6.722, 5.869], [6.324, 7.329, 6.439], [3.176, 3.6, 8.633], [2.653, 1.593, 12.574], [9.802, 9.645, 12.437], [7.221, 2.401, 9.705], [7.843, 4.937, 9.016], [9.776, 2.42, 5.503], [7.65, 8.011, 10.171], [1.69, 8.346, 9.369], [1.421, 3.504, 6.668], [3.222, 7.095, 7.704], [5.082, 5.198, 13.096], [3.409, 7.758, 6.226], [8.639, 8.682, 7.834], [4.74, 5.284, 11.512], [4.869, 7.239, 5.717], [3.503, 9.263, 11.18], [10.0, 7.893, 5.604], [8.78, 8.806, 6.185], [1.765, 0.41, 10.301], [7.026, 10.352, 9.041], [5.781, 4.638, 10.476], [1.585, 1.657, 11.341], [0.264, 6.777, 12.104], [1.486, 3.03, 10.482], [5.224, 0.85, 7.057], [3.758, 9.966, 8.743], [7.537, 3.123, 14.508], [3.373, 4.459, 11.256], [0.204, 5.249, 5.248], [0.657, 6.54, 7.486], [2.641, 9.607, 9.861], [5.748, 2.313, 6.536], [9.078, 0.63, 10.339], [5.6, 9.043, 17.788], [8.806, 3.108, 19.512], [7.897, 2.546, 23.746], [3.593, 10.489, 14.494], [8.355, 6.201, 17.214], [6.83, 4.219, 19.15], [9.55, 7.724, 19.762], [10.224, 5.025, 17.224], [6.394, 2.393, 20.008], [2.647, 6.05, 23.74], [2.091, 8.014, 18.884], [10.338, 2.548, 23.689], [7.592, 3.918, 17.165], [7.899, 6.044, 23.741], [2.64, 9.549, 23.744], [10.292, 7.801, 21.732], [9.043, 7.797, 23.319], [3.692, 1.671, 19.203], [6.456, 9.545, 22.219], [1.052, 2.666, 20.036], [9.044, 0.794, 23.321], [6.409, 5.928, 20.195], [7.57, 4.292, 21.93], [7.871, 7.982, 18.515], [6.085, 9.594, 20.173], [3.79, 0.797, 23.319], [5.042, 0.796, 21.734], [7.572, 0.793, 21.933], [3.801, 2.68, 17.219], [5.043, 7.795, 21.732], [3.79, 7.798, 23.316], [3.793, 4.298, 23.321], [1.841, 0.879, 19.157], [5.097, 1.188, 17.15], [4.011, 7.061, 19.003], [1.207, 6.05, 22.213], [7.489, 9.504, 17.009], [8.417, 7.87, 16.094], [6.457, 6.044, 22.218], [7.571, 7.797, 21.931], [5.042, 4.296, 21.736], [10.294, 0.797, 21.733], [1.398, 9.526, 20.118], [10.339, 6.049, 23.686], [4.372, 5.882, 17.295], [7.542, 0.556, 18.352], [8.993, 9.545, 20.23], [2.32, 7.801, 21.925], [2.322, 0.8, 21.928], [4.863, 4.077, 18.363], [6.456, 2.543, 22.219], [8.924, 0.934, 19.8], [1.204, 9.55, 22.214], [0.195, 7.851, 18.172], [5.513, 0.778, 19.161], [10.335, 9.55, 23.689], [1.207, 2.549, 22.216], [2.645, 2.549, 23.745], [2.613, 7.274, 16.977], [1.9, 1.942, 17.357], [6.278, 9.511, 15.298], [2.908, 4.649, 16.534], [5.081, 9.545, 23.687], [9.044, 4.294, 23.317], [5.087, 2.545, 23.693], [5.089, 6.049, 23.692], [7.892, 9.546, 23.752], [2.321, 4.299, 21.93], [6.366, 6.133, 17.772], [10.393, 4.348, 19.58], [10.293, 4.295, 21.731], [5.884, 7.729, 19.436], [0.926, 6.149, 20.032], [4.011, 9.137, 16.295], [5.307, 4.1, 15.788], [1.188, 6.001, 16.177], [4.508, 6.845, 11.137], [9.482, 8.936, 14.517], [5.534, 0.067, 13.666], [10.348, 0.786, 18.44], [3.255, 2.52, 14.97], [10.419, 1.556, 16.39], [0.171, 1.624, 12.103], [7.512, 5.605, 15.32], [9.076, 7.808, 11.557], [9.022, 10.452, 15.865], [8.074, 7.852, 13.356], [2.738, 9.736, 18.024], [4.785, 7.014, 15.634], [6.448, 7.322, 14.452], [3.656, 4.483, 14.407], [8.802, 5.722, 19.276]]}, "structure_after_r2SCAN": {"cell_angstrom": [10.5, 10.5, 29.0], "elements": "Si Si O O O O Si Si O Si Si Si O O Si O O O O O Si Si Si O Si Si O O Si Si O Si O O O O O Si Si O O O O O O O O O O O Si O Si O O O Si O O O Si O O O O O O O O Si Si O O O O O Hf Hf Hf O O O Hf O O O O O Hf O Hf O Hf O O O O Hf O O Hf O Hf Hf Hf O O Hf Hf O Hf O O O O O Hf O O O O O Hf Hf Hf O Hf O Hf O O O O O O Hf O O O O O Hf O Hf O Ho O In O In In O O Ho O O In O O O O In In O", "tags": "11101110100010000010101010011111000100001110011001001010010111100110010111211111121212222121212112221222111211222212111221212112221111222222112111111111111111111111", "positions_angstrom": [[2.57, 1.316, 14.0], [8.015, 1.106, 9.178], [1.839, 5.679, 9.55], [2.651, 1.291, 7.244], [1.106, 0.978, 14.548], [2.741, 7.515, 12.882], [6.908, 4.218, 15.462], [8.625, 1.405, 6.135], [5.808, 1.999, 12.715], [2.862, 2.906, 7.175], [1.826, 6.92, 8.528], [10.411, 3.842, 6.085], [1.684, 5.408, 13.883], [6.499, 3.457, 7.408], [7.624, 4.631, 7.452], [4.256, 3.054, 6.253], [7.015, 5.874, 6.628], [8.949, 10.359, 5.712], [5.214, 8.619, 12.777], [7.37, 8.236, 5.587], [9.438, 0.662, 11.842], [3.783, 0.12, 7.282], [2.437, 4.231, 9.928], [3.461, 9.398, 6.251], [3.943, 8.062, 11.951], [7.291, 8.768, 8.793], [8.755, 1.414, 7.778], [7.74, 3.739, 11.752], [7.303, 2.596, 12.873], [7.19, 3.948, 10.2], [8.223, 1.239, 12.738], [1.281, 6.839, 13.153], [2.096, 7.242, 5.382], [6.136, 8.044, 7.903], [7.091, 1.838, 5.649], [0.556, 7.59, 14.441], [9.135, 4.276, 6.998], [0.604, 6.722, 5.869], [6.324, 7.329, 6.439], [3.176, 3.6, 8.633], [2.652, 1.628, 12.374], [9.854, 9.674, 12.308], [7.197, 2.402, 9.689], [7.843, 4.937, 9.016], [9.776, 2.42, 5.503], [7.618, 7.989, 10.145], [1.636, 8.376, 9.292], [1.421, 3.504, 6.668], [3.222, 7.095, 7.704], [5.104, 5.395, 12.948], [3.409, 7.758, 6.226], [8.639, 8.682, 7.834], [4.729, 5.37, 11.378], [4.869, 7.239, 5.717], [3.35, 9.314, 11.15], [10.0, 7.893, 5.604], [8.78, 8.806, 6.185], [1.678, 0.465, 10.148], [7.026, 10.352, 9.041], [5.759, 4.649, 10.385], [1.528, 1.699, 11.213], [0.324, 6.803, 11.87], [1.41, 3.094, 10.398], [5.224, 0.85, 7.057], [3.758, 9.966, 8.743], [7.553, 3.141, 14.397], [3.379, 4.473, 11.223], [0.204, 5.249, 5.248], [0.657, 6.54, 7.486], [2.563, 9.645, 9.798], [5.748, 2.313, 6.536], [9.105, 0.64, 10.264], [5.545, 9.268, 17.529], [8.772, 3.305, 19.253], [7.858, 2.756, 23.429], [3.583, 10.554, 14.278], [8.309, 6.336, 16.984], [6.784, 4.4, 18.928], [9.49, 7.948, 19.47], [10.199, 5.106, 17.02], [6.367, 2.558, 19.711], [2.608, 6.261, 23.422], [2.01, 8.17, 18.601], [10.3, 2.759, 23.372], [7.545, 4.085, 16.971], [7.86, 6.255, 23.424], [2.601, 9.76, 23.426], [10.253, 8.012, 21.415], [9.004, 8.008, 23.001], [3.655, 1.842, 18.891], [6.418, 9.756, 21.901], [1.024, 2.867, 19.715], [9.005, 1.005, 23.004], [6.349, 6.143, 19.891], [7.531, 4.503, 21.612], [7.807, 8.164, 18.248], [6.059, 9.8, 19.876], [3.752, 1.007, 23.002], [5.004, 1.006, 21.417], [7.533, 1.004, 21.616], [3.773, 2.826, 16.961], [5.004, 8.005, 21.415], [3.752, 8.009, 22.999], [3.754, 4.508, 23.003], [1.798, 1.052, 18.852], [5.096, 1.377, 16.844], [3.955, 7.27, 18.722], [1.168, 6.261, 21.896], [7.447, 9.667, 16.752], [8.33, 7.981, 15.845], [6.418, 6.255, 21.9], [7.532, 8.007, 21.614], [5.004, 4.506, 21.418], [10.255, 1.007, 21.416], [1.316, 9.702, 19.801], [10.301, 6.26, 23.369], [4.338, 6.038, 17.075], [7.511, 0.748, 18.049], [8.919, 9.756, 19.937], [2.282, 8.012, 21.607], [2.283, 1.01, 21.61], [4.839, 4.25, 18.106], [6.417, 2.753, 21.902], [8.873, 1.147, 19.516], [1.165, 9.761, 21.896], [0.109, 8.034, 17.851], [5.485, 0.95, 18.841], [10.296, 9.761, 23.371], [1.168, 2.76, 21.898], [2.607, 2.76, 23.427], [2.547, 7.406, 16.713], [1.852, 2.094, 17.058], [6.26, 9.608, 15.047], [2.893, 4.781, 16.29], [5.043, 9.756, 23.369], [9.005, 4.505, 22.999], [5.049, 2.756, 23.375], [5.05, 6.26, 23.375], [7.853, 9.756, 23.434], [2.283, 4.509, 21.612], [6.322, 6.321, 17.479], [10.359, 4.535, 19.255], [10.254, 4.506, 21.413], [5.823, 7.941, 19.163], [0.917, 6.365, 19.703], [3.967, 9.228, 16.059], [5.292, 4.189, 15.528], [1.159, 6.076, 15.967], [4.421, 6.897, 10.915], [9.485, 8.988, 14.362], [5.507, 0.126, 13.432], [10.305, 0.98, 18.161], [3.249, 2.609, 14.731], [10.386, 1.691, 16.125], [0.138, 1.691, 12.013], [7.51, 5.678, 15.062], [9.121, 7.818, 11.438], [9.036, 10.554, 15.647], [8.087, 7.899, 13.178], [2.686, 9.892, 17.725], [4.742, 7.152, 15.405], [6.431, 7.384, 14.236], [3.636, 4.582, 14.185], [8.753, 5.922, 19.021]]}, "notes_on_the_results": {"known_limit": "Where our DFT code holds a lanthanide's 4f shell in the core, it uses pslibrary's PAW files with an added f projector. That projector was set by agreement with VASP, so a repeat in VASP isn't wholly independent. "}, "run_times": ["melt and quench of 2 cells with the learned potential PET-MAD, 64 runs (164 atoms): 1,989 to 6,169 s each on 4 vCPUs (AMD EPYC, Intel Xeon).", "r²SCAN relaxation in our DFT code, 128 runs (164 atoms): 141 to 1,187 s each on 16 vCPUs (AMD EPYC, Intel Xeon).", "HSE06 single point in our DFT code, 4 runs (164 atoms): 423 to 1,317 s each on 16 vCPUs (AMD EPYC, Intel Xeon)."]}